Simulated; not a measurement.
{"formula": "V4OF11", "space_group": "P-1", "property": "magnetic ground state among collinear orders", "method": {"name": "r²SCAN+U (U = 1 eV on V)", "program": "dft", "known_error": "On oxides and halides with a U in our tests, it told rightly whether a magnet has a net moment or is an antiferromagnet in 158 of 184, missed measured ordered moments by 0.3 μB on average, and gave an order to 10 of 11 that really have none. Its competing phases and elements may have used any of our builds. Put on one zero, their energies agreed within 0.13 meV per atom in nine of ten, but about one magnetic run in fifty ended in another state."}, "notes": ["The moments are spins alone, and a site's is that within a sphere whose radius is about 0.4 of its atom's shortest bond.", "A label such as V1 counts that element's sites, in the structure's order.", "In our tests on five chlorides and bromides, the gap in r²SCAN with a U was up to 1.5 eV too narrow. We have tested no fluoride, whose gap may be several eV too narrow."], "caution": "Some of these results are doubtful; see the notes after them.", "values": {"magnetic_order": "ferromagnetic", "kind_of_order_is_decided_in_this_method": false, "net_moment_μB_per_formula_unit": 7.0, "magnetisation_T": 0.41, "site_moments_μB": {"V1": 1.4, "V2": 1.54, "V3": 0.86, "V4": 1.53, "V5": 1.53, "O": -0.17}, "list_of_orders": [{"order": "parallel spins", "energy_meV_per_magnetic_atom": 0}, {"order": "spins opposed in all of the V3–V5 pairs at 3.67 Å, none of the V4–V5 pairs at 3.69 Å, none of the V2–V4 pairs at 3.69 Å and all of the V3–V4 pairs at 5.05 Å", "energy_meV_per_magnetic_atom": 0.4}, {"order": "spins opposed in half of the V3–V5 pairs at 3.67 Å, half of the V4–V5 pairs at 3.69 Å, none of the V2–V4 pairs at 3.69 Å and all of the V3–V4 pairs at 5.05 Å", "energy_meV_per_magnetic_atom": 1.8}]}, "structure": {"cell": {"a": 5.095, "b": 5.345, "c": 16.953, "alpha": 88.81, "beta": 81.85, "gamma": 61.47}, "sites": [["V", "1a", 0, 0, 0], ["V", "1g", 0, 0.5, 0.5], ["V", "2i", 0.2336, 0.3552, 0.1238], ["V", "2i", 0.2507, 0.8774, 0.625], ["V", "2i", 0.4958, 0.7443, 0.2503], ["O", "2i", 0.0947, 0.1766, 0.0841], ["F", "2i", 0.0117, 0.1779, 0.5622], ["F", "2i", 0.0171, 0.7032, 0.068], ["F", "2i", 0.0596, 0.9628, 0.2842], ["F", "2i", 0.0659, 0.4759, 0.7831], ["F", "2i", 0.0687, 0.6495, 0.5914], ["F", "2i", 0.4215, 0.7735, 0.9623], ["F", "2i", 0.4265, 0.5784, 0.1616], ["F", "2i", 0.4415, 0.0965, 0.6587], ["F", "2i", 0.4304, 0.286, 0.4653], ["F", "2i", 0.4867, 0.06, 0.188], ["F", "2i", 0.5051, 0.4308, 0.3133]], "relaxed_in": "r²SCAN+U (U = 1 eV on V)", "starting_structure": "a calculated one from the Materials Project"}, "ground_state": {"method": "r²SCAN+U", "program": "dft", "energy_above_hull_meV_per_atom": 0}, "notes_on_the_results": {"notes": ["By their coarse meshes of k-points, the list's energies can be several meV off.", "The magnetic order is undecided, since the lowest states are too close to rank with confidence. One of them has a net moment of 3.0 μB per formula unit, and the values are for another. The pairs that O or F bridges at over 140° are V–O–V at 3.53 Å (158°); and V–F–V at 3.66 to 3.79 Å (141 to 153°).", "This is the lowest state found from 58 collinear starts. The list's distances and energies, per V, are from rougher runs with fewer k-points, on the structure relaxed from parallel spins. With the full k-points, and relaxed only where that promised a gain, the best other state lies 0.4 meV per V higher. In the rougher runs, an opposed order at +2.0 meV per V has a gap in r²SCAN+U that is 0.17 eV wider than parallel spins'. The list leaves out further states, from +1.8 up.", "The electrons with a U may settle in several states, and this is the lowest that a search found in this cell."]}}